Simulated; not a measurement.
{"formula": "LuH2", "space_group": "Fm-3m", "property": "the elastic constants, and the bulk, shear and Young's moduli, in a hybrid", "method": {"name": "small strains in a hybrid, starting from the crystal as relaxed in r²SCAN0", "program": "dft", "run_in": "r²SCAN0", "as_run": ["The DFT code strained the relaxed crystal in r²SCAN0. Its stresses are corrected for a coarse k-mesh by runs of r²SCAN. r²SCAN has next to no gap there, so that correction is rough. With unscreened exchange a metal's shear constants may be further off."], "in_general": "The crystal is strained slightly along each independent direction, in the hybrid that relaxed it and its own magnetic order. Each cell's atoms are relaxed on a coarse k-mesh, and r²SCAN's change of stress on a fine one corrects for that, except in a magnetic or correlated insulator, or where a strain nearly closes r²SCAN's gap. The moduli are Hill's means at 0 K. The DFT code relaxes the crystal and each strained cell's atoms, and gives the stresses. Our own scripts combine them and fit the constants."}, "caution": "Some of these results are doubtful; see the notes after them.", "structure": {"cell": {"a": 5.01}, "sites": [["Lu", "4a", 0, 0, 0], ["H", "8c", 0.25, 0.25, 0.25]], "relaxed_in": "r²SCAN0", "starting_structure": "a measured one from the Crystallography Open Database"}, "values": {"bulk_modulus_in_GPa": 98, "shear_modulus_in_GPa": 70, "Young's_modulus_in_GPa": 170}, "notes_on_the_results": {"notes": ["The DFT code strained the relaxed crystal in r²SCAN0. Its stresses are corrected for a coarse k-mesh by runs of r²SCAN. r²SCAN has next to no gap there, so that correction is rough. With unscreened exchange a metal's shear constants may be further off.", "Elastic constants in GPa (atoms relaxed under strains of about 2%): C₁₁ = 165, C₁₂ = 64.4, C₄₄ = 87.7.", "A polycrystal, by Hill's mean: bulk modulus 97.9 GPa, shear modulus 70.1 GPa, Young's modulus 170 GPa, Poisson's ratio 0.21.", "With 1,000 k-points on the coarse mesh in place of 729, the bulk and shear moduli are 97.9 and 71.2 GPa, and single strains' stiffnesses move by up to 3%.", "Held at the hybrid's lattice and not its own, and with its atoms relaxed, r²SCAN gives a bulk modulus of 93.6 GPa and a shear modulus of 66.3 GPa."], "on_the_method": {"caveats": ["With 1,000 k-points on the coarse mesh in place of 729, the bulk and shear moduli are 97.9 and 71.2 GPa, and single strains' stiffnesses move by up to 3%."]}}, "run_times": {"this_calculation": ["r²SCAN relaxation in a fixed cell for the elastic constants (3 atoms, 21×21×21 k-mesh, 1 step): 8 s on 4 vCPUs (Intel Xeon).", "r²SCAN relaxation in a fixed cell for the elastic constants, 2 runs (3 atoms, 21×21×21 k-mesh, 3 steps): 14 to 17 s each on 16 vCPUs (AMD EPYC).", "r²SCAN0 relaxation in a fixed cell for the elastic constants, 2 runs (3 atoms, 9×9×9 k-mesh, 3 steps): 59 to 89 s each on 16 vCPUs.", "r²SCAN single point for the elastic constants, 6 runs (3 atoms): from 3 s (9×9×9 k-mesh) to 21 s (21×21×21 k-mesh) on 4 vCPUs, summing to 47 s.", "r²SCAN0 single point for the elastic constants, 2 runs (3 atoms, 10×10×10 k-mesh): 27 to 73 s each on 16 vCPUs.", "Together these used 78 vCPU-minutes."]}}